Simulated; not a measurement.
{"formula": "Rb2Li2CoO4", "space_group": "P-1", "property": "magnetic ground state among collinear orders", "method": {"name": "r²SCAN+U (U = 2.3 eV on Co)", "program": "dft", "known_error": "On oxides and halides with a U in our tests, it told rightly whether a magnet has a net moment or is an antiferromagnet in 158 of 184, missed measured ordered moments by 0.3 μB on average, and gave an order to 10 of 11 that really have none. Its competing phases and elements may have used any of our builds. Put on one zero, their energies agreed within 0.13 meV per atom in nine of ten, but about one magnetic run in fifty ended in another state."}, "notes": ["The moments are spins alone, and a site's is that within a sphere whose radius is about 0.4 of its atom's shortest bond.", "A label such as O1 counts that element's sites, in the structure's order.", "In our tests on oxides, the gap in r²SCAN with a U missed measured ones by 0.5 eV on average, and was about as often too wide as too narrow."], "caution": "Some of these results are doubtful; see the notes after them.", "structure": {"cell": {"a": 5.609, "b": 5.724, "c": 8.783, "alpha": 83.68, "beta": 73.17, "gamma": 85.38}, "sites": [["Rb", "2i", 0.017, 0.1485, 0.2764], ["Rb", "2i", 0.2811, 0.7187, 0.0266], ["Li", "2i", 0.1977, 0.5899, 0.4207], ["Li", "2i", 0.4171, 0.1859, 0.4459], ["Co", "2i", 0.3586, 0.3151, 0.7243], ["O", "2i", 0.1285, 0.3582, 0.6124], ["O", "2i", 0.2335, 0.2015, 0.924], ["O", "2i", 0.3903, 0.8681, 0.3986], ["O", "2i", 0.4807, 0.4246, 0.2759]], "relaxed_in": "r²SCAN+U (U = 2.3 eV on Co)", "starting_structure": "a guess, made by putting other elements into another crystal's structure, and relaxing or resizing it with learned potentials"}, "values": {"magnetic_order": "antiferromagnetic", "kind_of_order_is_decided_in_this_method": false, "net_moment_μB_per_formula_unit": 0.0, "site_moments_μB": {"Co": [2.95, -2.95], "O1": [0.32, -0.32], "O2": [0.46, -0.46], "O3": [0.34, -0.34], "O4": [0.37, -0.37]}, "list_of_orders": [{"order": "the ground state's order (spins opposed in all of the Co–Co pairs at 4.20 Å, all at 5.44 Å and all at 5.81 Å)", "energy_meV_per_magnetic_atom": -6.3}, {"order": "spins opposed in all of the Co–Co pairs at 4.20 Å, none at 5.44 Å and none at 5.81 Å", "energy_meV_per_magnetic_atom": -6.0}, {"order": "spins opposed in none of the Co–Co pairs at 4.20 Å, all at 5.44 Å and none at 5.81 Å", "energy_meV_per_magnetic_atom": -5.9}, {"order": "spins opposed in all of the Co–Co pairs at 4.20 Å, all at 5.44 Å and none at 5.81 Å", "energy_meV_per_magnetic_atom": -5.8}, {"order": "parallel spins", "energy_meV_per_magnetic_atom": 0}]}, "ground_state": {"method": "r²SCAN+U", "program": "dft", "energy_above_hull_meV_per_atom": 0}, "notes_on_the_results": {"notes": ["By their coarse meshes of k-points, the list's energies can be several meV off.", "Spins are opposed in all of the Co–Co pairs at 4.20 Å and in all at 5.44 Å. The spins form alternating (001) layers, 3.8 to 4.6 Å apart.", "This is the lowest state found from 17 collinear starts. The list's distances and energies, per Co, are from rougher runs with fewer k-points, on the structure relaxed from parallel spins. With the full k-points, and relaxed only where that promised a gain, this state lies 6.3 meV per Co below parallel spins. Relaxing this order promised next to no gain, so its structure is the one to which the parallel start relaxed. The list leaves out further states, from −5.7 up."]}}